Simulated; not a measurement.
{"formula": "Ba3TaO6", "space_group": "C2/m", "property": "surface energy and work function", "of": {"face": "(1 1 1)", "termination": "O, with O at 0.68 Å beneath it as cut"}, "method": {"name": "r²SCAN on a slab", "program": "dft"}, "notes": ["The cut isn't flat, but goes round some atoms.", "The slab is bare and stoichiometric. A learned potential (PET-OMat) chose its cut and starting positions, from which r²SCAN relaxed it, with its middle held.", "The values leave out spin–orbit coupling.", "The remaining notes are on the crystal's structure and ground state.", "r²SCAN can give a metal moments that are too large, or that the real one lacks, and can choose the wrong order."], "caution": "Some of these results are doubtful; see the notes after them.", "values": {"surface_energy_J_per_m2": null, "work_function_eV": null}, "structure": {"cell": {"a": 10.619, "b": 6.17, "c": 6.361, "beta": 122.88}, "sites": [["Ba", "2a", 0, 0, 0], ["Ba", "4i", 0.2412, 0, 0.7218], ["Ta", "2d", 0, 0.5, 0.5], ["O", "4i", 0.2928, 0, 0.1888], ["O", "8j", 0.064, 0.2738, 0.3538]], "relaxed_in": "r²SCAN", "starting_structure": "a calculated one from the Alexandria database", "slab": {"atoms": 40, "thickness_A": 12.9, "surface_cell": {"a": 6.14, "b": 8.86, "gamma": 90.7}}}, "ground_state": {"method": "r²SCAN", "program": "dft", "energy_above_hull_meV_per_atom": 104, "magnetic_order": "ferromagnetic", "kind_of_order_is_decided_in_this_method": false}, "notes_on_the_results": {"notes": ["The slab, or the cell that it's set against, may not have kept the crystal's state of spins and orbitals. So its figures are unreliable, and none is given as a value.", "The cut breaks 18.4 Ba–O (2.59 to 3.19 Å) bonds per nm², besides 3.7 Ba–O (3.45 Å) contacts, for the two new faces together.", "The remaining notes are on the crystal's structure and ground state.", "The magnetic order is undecided, since the lowest states are too close to rank with confidence.", "The crystal's carriers and moments are those of holes in its anions' p bands. A functional without exact exchange spreads such holes too far, and so can a hybrid on the same symmetric structure. A real crystal would probably trap them, on single anions or in bonds between two, and not be a magnetic metal."], "on_the_method": {"known_error": "None applies, since it gives no value."}}, "run_times": {"this_property": ["The learned potential PET-OMat, first guess at the structure, which DFT may not use (10 atoms): 10 s on 4 vCPUs (AMD EPYC).", "The learned potential PET-OMat, screening and relaxations of candidate slabs, 4 runs (at most 96 atoms): from 2.0 min (1 face) to 7.7 min (13 faces) on 16 vCPUs, summing to 14 min.", "r²SCAN relaxation in a fixed cell, 5 runs (spin-polarised, cell with vacuum): from 2.2 min (40 atoms, 30 k-points, 8 steps) to 5.9 min (40 atoms, 24 k-points, 12 steps) on 16 vCPUs (AMD EPYC), summing to 17 min.", "r²SCAN single point, 6 runs: from 73 s (40 atoms, 63 k-points, cell with vacuum) to 4.7 min (40 atoms, 54 k-points, spin-polarised, cell with vacuum) on 16 vCPUs (AMD EPYC), summing to 16 min.", "r²SCAN single point, 2 runs (10 atoms, 1,323 k-points): 1.9 min and 5.5 min (spin-polarised) on 4 vCPUs (Intel Xeon Platinum 8488C).", "r²SCAN single point with band energies, 2 runs (40 atoms, cell with vacuum): 87 s (63 k-points, bands at 20 k-points) and 4.8 min (54 k-points, bands at 17 k-points, spin-polarised) on 16 vCPUs (AMD EPYC).", "Together these used 15 vCPU-hours.", "These runs were for 4 cuts of its faces together."]}}